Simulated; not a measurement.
{"formula": "BaSe2", "space_group": "C2/c", "property": "point defect", "of": {"defect": "interstitial H"}, "method": {"name": "r²SCAN+rVV10 supercell at one k-point, searched from several starting structures in PBEsol, corrected for its size, and set against HSE06's band edges", "program": "VASP 6.6.1, with our DFT code for the band edges and the permittivity, and pydefect 0.10.1 for the correction", "known_error": "This sort of defect wasn't checked systematically, but donors' levels deeper than 0.1 eV were 0.4 eV from measured ones on average, and anion vacancies' 0.6 eV; formation energies were 0.5 eV off for Schottky and Frenkel pairs, nearly all in halides, and a like calculation of neutral oxygen vacancies was 0.8 eV off."}, "notes": ["Charges from +1 to −1 were calculated, in a supercell of 48 atoms whose images lie 9.9 Å apart. There, at one mean-value k-point, away from Γ, VASP relaxed eleven defect structures with PBEsol, and then, with r²SCAN+rVV10, the best at each charge that the defect held. A relaxation stops, often at its first step in the second functional, once it is predicted to gain under 4 meV more in the first or 8 meV in the second, and that gain is counted. One that runs out of steps may have up to 50 meV left. The size correction (after Kumagai and Oba) uses a static permittivity of 8.4 to 13.5 by axis.", "H₂ is taken as no richer than at 1000 K and 1 bar, and all else is at 0 K.", "Only the nearest neighbours are listed, so longer bonds may be left out."], "caution": "The crystal's structure or ground state is in some doubt; see the notes after the results.", "structure": {"cell": {"a": 9.775, "b": 4.915, "c": 9.314, "beta": 117.87}, "sites": [["Ba", "4e", 0, 0.1279, 0.25], ["Se", "8f", 0.1567, 0.3711, 0.0271]], "relaxed_in": "r²SCAN+rVV10", "starting_structure": "a measured one from the Crystallography Open Database"}, "values": {"host_band_gap_eV": 1.64, "stable_charges": [1, -1], "transition_levels": [{"charges": "+1/-1", "above_valence_band_eV": 0.75, "below_conduction_band_eV": 0.89}], "formation_energy_with_fermi_level_at_valence_band_top_eV": {"+1": 0.7, "0": 1.61, "-1": 2.2}, "formation_energy_with_fermi_level_in_mid_gap_eV": 1.38, "growth_for_these_energies": {"favours_the_defect": "most", "chemical_potentials_from_elements_at_0_K_eV": {"H": -0.71}, "in_equilibrium_with": ["H₂ gas at 1000 K and 1 bar"]}, "capture_of_a_carrier": {"charge_before": 0, "captures": "hole", "zero_phonon_line_eV": 0.9, "relaxation_energy_eV": 0.62, "mean_phonon_energy_meV": null, "huang_rhys_factor": null, "classical_barrier_to_nonradiative_capture_eV": null, "emission_peak_if_radiative_eV": null, "emission_width_at_300_K_eV": null}}, "ground_state": {"method": "r²SCAN+rVV10", "program": "our DFT code", "energy_above_hull_meV_per_atom": 11, "magnetic_order": "none"}, "notes_on_the_results": {"notes": ["Aligned by the mean electrostatic potential, HSE06's valence-band top lies 0.34 eV below r²SCAN+rVV10's, and its conduction-band bottom 0.30 eV above r²SCAN+rVV10's, whose gap is 1.00 eV with the supercell's settings. Unless it is said below, a deep level stays put while those edges move, so its depth changes by that edge's shift.", "The level (+1/−1) takes more than one electron at once (negative U), and there the charge 0 lies 0.16 eV higher.", "At a charge of +1, it has 1 Se at 1.55 Å. At a charge of −1, it has 1 Se at 1.47 Å.", "At a charge of 0 the defect can capture a hole from the valence-band top, which frees 0.90 eV. The atoms then rearrange, by 10.1 amu^½ Å in mass-weighted distance, and give 0.62 eV to phonons, so the emission peaks at 0.28 eV. Of that relaxation, 0.05 eV is the correction for the cell's size, mostly for the ions' polarisation beyond it. The motion and its forces are only those within the cell. An atom moves by 1.5 Å or more, so that distance is too long if a like site lies nearer. By the forces that set off that motion, the phonons' mean energy is 29 meV, and so the Huang–Rhys factor is 21. That makes the band 0.32 eV wide at half its height in the cold, and 0.44 eV at 300 K. The two states' parabolas cross 0.03 eV up, which is the classical barrier to capture without light. Any error in HSE06's gap passes into these energies. This capture is at the level (+1/0), 0.90 eV above the valence-band top and 0.74 eV below the conduction-band bottom. That isn't among the levels above, since the state at a charge of 0 misses being stable by 0.16 eV where it comes nearest. In that state, with one unpaired electron and 71% of the atoms' spin on four Se, it has 1 Se at 1.48 Å. One pair of parabolas doesn't describe so long a move, so the phonons' energy, the Huang–Rhys factor and the barrier can't be trusted. By these energies so much of what the capture frees goes to phonons that it would hardly give light, so its peak and width are only for information. In our tests in GaN, this method's emission peaks were 0.15 to 0.9 eV too low.", "H is bonded at −1 as it is at +1, so it isn't a hydride there, and the two electrons are on the host.", "The remaining notes are on the crystal's structure and ground state.", "At its size, the gap in r²SCAN+rVV10 is typically 20 to 40% too narrow, by our tests, and can be under half the real one."]}, "run_times": {"this_property": ["Our DFT code, r²SCAN single point, 2 runs (6 atoms): 7 s (60 k-points) and 14 s (240 k-points) on 4 vCPUs (AMD EPYC).", "Our DFT code, r²SCAN single point with band energies, 5 runs (6 atoms): from 6 s (60 k-points, bands at 15 k-points) to 15 s (60 k-points, bands at 103 k-points) on 4 vCPUs (AMD EPYC), summing to 53 s.", "Our DFT code, HSE06 single point with band energies (6 atoms, 81 k-points, bands at 7 k-points): 2.0 min on 16 vCPUs (AMD EPYC).", "Our DFT code, r²SCAN DFPT Γ-point phonons, permittivity and Born charges with their ground state (6 atoms, 120 k-points, 800-point k-mesh for the density and further k-points of its own for the field's response): 2.3 min on 16 vCPUs (AMD EPYC).", "pydefect, finite-size charge corrections, 18 runs: 2 to 3 s each on 4 vCPUs, summing to 44 s.", "Its runs, timed or not, include those on the perfect crystal, and any on an element, but not those behind its hull of competing phases."]}}